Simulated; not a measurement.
{"formula": "Pb4TeSe3", "space_group": "Cmmm", "property": "band gap", "method": {"name": "HSE06, without phonons or spin–orbit coupling, but for the values that name the coupling", "program": "dft", "known_error": "In our tests on 56 compounds of Tl, Pb or Bi, HSE06 without spin–orbit coupling missed the measured gap by 0.5 eV on average, and was usually too wide."}, "notes": ["The change that spin–orbit coupling makes to the gap is from HSE06 made self-consistent with it.", "In our tests on 16 gaps under 4 eV, HSE06 with the coupling was 0.2 eV narrower than measured on average, and it can be 1 eV narrower in an ionic crystal.", "Coordinates of k are in the reciprocal axes of the conventional cell."], "caution": "Some of these results are doubtful; see the notes after them.", "values": {"band_gap_eV": 0.58, "gap_type": "direct", "valence_top_at": "zone-boundary point k = (0, 1, 0.5)", "conduction_bottom_at": "zone-boundary point k = (0, 1, 0.5)", "least_direct_gap_eV": 0.58, "band_gap_with_spin_orbit_eV": 0.0}, "structure": {"cell": {"a": 8.807, "b": 12.462, "c": 4.407}, "sites": [["Pb", "4g", 0.2392, 0, 0], ["Pb", "4j", 0, 0.2448, 0.5], ["Te", "2c", 0.5, 0, 0.5], ["Se", "2d", 0, 0, 0.5], ["Se", "4e", 0.25, 0.25, 0]], "relaxed_in": "r²SCAN+rVV10", "starting_structure": "a calculated one from the Alexandria database"}, "ground_state": {"method": "r²SCAN+rVV10", "program": "dft", "energy_above_hull_meV_per_atom": 14, "band_gap_eV": 0.43, "band_gap_with_spin_orbit_eV": 0.0, "magnetic_order": "none"}, "notes_on_the_results": {"notes": ["The valence bands are as high at Γ, to within 0.01 eV.", "With the coupling, any gap is under 0.05 eV."]}, "run_times": {"this_property": ["HSE06 single point (8 atoms, 54 k-points): 9 s on 16 vCPUs (AMD EPYC).", "HSE06 single point with band energies (8 atoms, 45 k-points, bands at 1 k-point): 17 s on 16 vCPUs (Intel Xeon).", "HSE06+SOC single point with band energies (8 atoms, 45 k-points, bands at 3 k-points): 63 s on 32 vCPUs (AMD EPYC).", "Together these used 41 vCPU-minutes."]}}